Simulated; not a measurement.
{"formula": "C15H14N2O2", "space_group": "Pc", "property": "orbital make-up of the electronic states", "method": {"name": "r²SCAN+rVV10, with Löwdin's projections of the states", "program": "our DFT code", "known_error": "In our tests on 61 crystals, our DFT code and VASP agreed within 0.05 eV on a centre and 1 point on a share nine times in ten, but another choice of orbitals often changes a share by 10 to 60% of itself, and typically moves a centre by 0.1 eV, or by 0.3 for an early metal's d and 0.7 for a metal's p."}, "notes": ["Our DFT code projects the states on free atoms' orbitals, made orthogonal by Löwdin's method, and our own script averages over energy, so counts and shares are approximate.", "A shell's centre is the mean energy of the middle 80% of its filled states, over all its element's atoms, and its marks are the means around their 10% and 90% points. Its count includes its share of the bonds, so a formally empty shell has one too.", "What a shell has below the lowest energy that is counted, as in the 2s bands of N, O and F, is left out, so its count can be short.", "Energies are from the valence-band top, and states are counted down to −12 eV. A shell may have gaps between its marks, so its centre is a mean and needn't be a level. Weight in a distant band can pull a mark far out, and the centre too.", "The shares of the highest filled and the lowest empty state are means over any states that are degenerate with them. Those within 0.3 eV can differ, since a flatter band nearby can outweigh that state.", "The rest of the states lies in shells that aren't named, such as most elements' outer s, or in no orbital, as between the atoms.", "The remaining notes are on the crystal's structure and ground state.", "In a crystal of molecules, the gap in r²SCAN+rVV10 was typically 35 to 45% narrower than by G₀W₀ in our tests."], "values": {"filled_shells": {"C 2p": {"electrons_per_atom": 2.7, "centre_eV": -5.17, "lower_mark_eV": -9.2, "upper_mark_eV": -1.4}, "H 1s": {"electrons_per_atom": 0.7, "centre_eV": -5.7, "lower_mark_eV": -9.5, "upper_mark_eV": -2.8}, "O 2p": {"electrons_per_atom": 4.6, "centre_eV": -4.27, "lower_mark_eV": -8.3, "upper_mark_eV": -0.7}, "N 2p": {"electrons_per_atom": 3.5, "centre_eV": -3.93, "lower_mark_eV": -9.4, "upper_mark_eV": -1.1}}, "shares_within_0.3_eV_of_the_valence_band_top_percent": {"C 2p": 69, "O 2p": 17, "N 2p": 11, "H 1s": 2, "the rest": 1}, "shares_within_0.3_eV_of_the_conduction_band_bottom_percent": {"C 2p": 77, "N 2p": 13, "O 2p": 6, "H 1s": 1, "the rest": 3}, "shares_of_the_highest_filled_state_percent": {"C 2p": 68, "O 2p": 16, "N 2p": 12, "H 1s": 3, "the rest": 1}, "shares_of_the_lowest_empty_state_percent": {"C 2p": 73, "N 2p": 16, "O 2p": 6, "H 1s": 1, "the rest": 4}}, "structure": {"cell": {"a": 7.473, "b": 4.426, "c": 19.538, "beta": 110.92}, "sites": [["C", "2a", 0, 0.0014, 0], ["C", "2a", 0.0419, 0.4342, 0.1417], ["C", "2a", 0.0866, 0.4333, 0.9131], ["C", "2a", 0.164, 0.0938, 0.2441], ["C", "2a", 0.1966, 0.3074, 0.1976], ["C", "2a", 0.1946, 0.0827, 0.0151], ["C", "2a", 0.2365, 0.3019, 0.9706], ["C", "2a", 0.3258, -0.0452, 0.3049], ["C", "2a", 0.4339, 0.3979, 0.9857], ["C", "2a", 0.7383, 0.51, 0.8369], ["C", "2a", 0.8289, 0.1508, 0.1733], ["C", "2a", 0.8557, 0.1423, 0.9424], ["C", "2a", 0.8956, 0.3585, 0.8979], ["C", "2a", 0.9738, 0.0162, 0.2311], ["C", "2a", 0.9504, 0.2206, 0.544], ["H", "2a", 0.1237, 0.3945, 0.3808], ["H", "2a", 0.2933, 0.2768, 0.8156], ["H", "2a", 0.2668, 0.1929, 0.5936], ["H", "2a", 0.3409, 0.3756, 0.2037], ["H", "2a", 0.3556, 0.0834, 0.3557], ["H", "2a", 0.4564, -0.0447, 0.2921], ["H", "2a", 0.5446, 0.2932, 0.0332], ["H", "2a", 0.6139, 0.4518, 0.3526], ["H", "2a", 0.6915, 0.3731, 0.7869], ["H", "2a", 0.68, 0.0871, 0.161], ["H", "2a", 0.7083, 0.0789, 0.9329], ["H", "2a", 0.7867, 0.2737, 0.3232], ["H", "2a", 0.7994, 0.2769, 0.5307], ["H", "2a", 0.94, 0.1535, 0.7647], ["O", "2a", 0.3342, 0.0427, 0.5703], ["O", "2a", 0.4799, 0.4143, 0.449], ["N", "2a", 0.0845, 0.35, 0.5975], ["N", "2a", 0.86, 0.3569, 0.1291]], "relaxed_in": "r²SCAN+rVV10", "starting_structure": "a measured one from the Crystallography Open Database"}, "ground_state": {"method": "r²SCAN+rVV10", "program": "our DFT code", "energy_above_hull_meV_per_atom": 197, "magnetic_order": "none"}, "notes_on_the_results": {"notes": ["The remaining notes are on the crystal's structure and ground state.", "Its volume ends 8% smaller than in the measured structure from which it began. The calculation leaves out thermal and zero-point expansion."]}, "run_times": {"this_property": ["Our DFT code, r²SCAN+rVV10 single point with density of states (66 atoms, 72 k-points, 312-point k-mesh for the density of states): 5.3 min on 16 vCPUs (Intel Xeon)."]}}